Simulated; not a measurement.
{"formula": "KH", "space_group": "Fm-3m", "property": "band gap under pressure", "method": {"name": "r²SCAN, from cells of slightly less and more volume with the shape and atoms relaxed, at 0 K", "program": "dft", "known_error": "In our tests of r²SCAN on nine mostly stiff crystals without moments, the gap's dE/d ln V was on average 1.0 eV from the measured one and its dE/dP 7 meV per GPa, though a soft crystal's error per GPa can be many times that."}, "notes": ["The remaining notes are on the crystal's structure and ground state.", "The gap in r²SCAN is typically 20 to 30% too narrow, by our tests."], "caution": "Some of these results are doubtful; see the notes after them.", "values": {"gap_slope_with_pressure_meV_per_GPa": 8.9, "gap_slope_with_log_volume_eV": -0.13, "least_direct_gap_slope_with_log_volume_eV": -0.13, "hydrostatic_bulk_modulus_GPa": 14.5}, "measured": ["The measured bulk modulus is 15.6 ± 1.5 GPa (quoted by Abou Haibeh and Huberman, arXiv:2311.05107, 2023).", "Crystals usually soften as they warm, so a modulus that is measured at room temperature tends to lie below the true one at 0 K.", "Measured: bulk modulus 15.6 GPa (powder, high-pressure X-ray diffraction)."], "structure": {"cell": {"a": 5.658}, "sites": [["K", "4a", 0, 0, 0], ["H", "4b", 0.5, 0.5, 0.5]], "relaxed_in": "r²SCAN", "starting_structure": "a measured one from the Crystallography Open Database"}, "ground_state": {"method": "r²SCAN", "program": "dft", "energy_above_hull_meV_per_atom": 0, "band_gap_eV": 3.88, "magnetic_order": "none"}, "notes_on_the_results": {"notes": ["With 2% less and more volume (steps of 0.02 in ln V), and the shape and atoms relaxed, the pressure changes by +0.30 and −0.28 GPa, which is a bulk modulus of 14.5 GPa.", "The r²SCAN gap changes by +2 meV when squeezed and by −3 meV when stretched, so dE/d ln V is −0.13 eV and dE/dP is 8.9 meV per GPa.", "The gap stays direct, so the least direct gap has nearly the same slope.", "A slope of under 1 eV in the volume is within the method's error, so even its sign is unsure.", "The remaining notes are on the crystal's structure and ground state.", "Learned potentials relaxed some other structures of this formula and put them higher, and DFT didn't calculate them, so one may still be lower."]}, "run_times": {"this_property": ["r²SCAN relaxation in a fixed cell, 3 runs (2 atoms, 9×9×9 k-mesh, 1 step): 2 to 3 s each on 4 vCPUs, summing to 8 s.", "r²SCAN single point with band energies, 3 runs (2 atoms, 6×6×6 k-mesh, bands at 34 k-points): 1 s each on 4 vCPUs (AMD EPYC), summing to 3 s.", "Together these used 44 vCPU-seconds."]}}